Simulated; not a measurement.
{"formula": "In2(CN2)3", "space_group": "R-3c", "property": "point defect", "of": {"defect": "interstitial H"}, "method": {"name": "r²SCAN supercell at one k-point, searched from several starting structures in PBEsol, corrected for its size, and set against HSE06's band edges", "program": "VASP 6.6.1, with our DFT code for the band edges and the permittivity, and pydefect 0.10.1 for the correction", "known_error": "Hydrogen's levels were 0.07 eV from measured ones on average in eight semiconductors, though in wide gaps it came out deep where a shallow state is also seen; formation energies were 0.5 eV off for Schottky and Frenkel pairs, nearly all in halides, and a like calculation of neutral oxygen vacancies was 0.8 eV off."}, "notes": ["Charges from +1 to −1 were calculated, in a supercell of 66 atoms whose images lie 10.3 Å apart. There, at one mean-value k-point, away from Γ, VASP relaxed ten defect structures with PBEsol, and then, with r²SCAN, the best at each charge that the defect held. A relaxation stops, often at its first step in the second functional, once it is predicted to gain under 4 meV more in the first or 8 meV in the second, and that gain is counted. One that runs out of steps may have up to 50 meV left. The size correction (after Kumagai and Oba) uses a static permittivity of 6.3 to 14.2 by axis.", "Only its likeliest places were calculated, so a lower one may have been missed. Only the nearest neighbours are listed, so longer bonds may be left out. HSE06 often makes so wide a gap too narrow, by a few tenths of an eV or, in the widest, by over 2 eV, so levels may lie further from one edge or both than is given, and one just inside the true gap may be missed. The edges' error also passes into the formation energies of charged states, and of those with a shallow or localised carrier.", "The remaining notes are on the crystal's structure and ground state.", "The gap in r²SCAN is typically 20 to 30% too narrow, by our tests."], "structure": {"cell": {"a": 6.094, "c": 28.914}, "sites": [["In", "12c", 0, 0, 0.1638], ["C", "18e", 0.303, 0, 0.25], ["N", "36f", 0.0047, 0.3987, 0.9574]], "relaxed_in": "r²SCAN", "starting_structure": "a calculated one from the Alexandria database"}, "values": {"host_band_gap_eV": 3.37, "stable_charges": [1, -1], "transition_levels": [{"charges": "+1/-1", "above_valence_band_eV": 2.43, "below_conduction_band_eV": 0.94}], "formation_energy_with_fermi_level_at_valence_band_top_eV": {"+1": -0.97, "-1": 3.88}, "formation_energy_with_fermi_level_in_mid_gap_eV": 0.71, "growth_for_these_energies": {"favours_the_defect": "most", "chemical_potentials_from_elements_at_0_K_eV": {"H": -0.71}, "in_equilibrium_with": ["H₂ gas at 1000 K and 1 bar"]}}, "ground_state": {"method": "r²SCAN", "program": "our DFT code", "energy_above_hull_meV_per_atom": 0, "magnetic_order": "none"}, "notes_on_the_results": {"notes": ["Aligned by the mean electrostatic potential, HSE06's valence-band top lies 0.48 eV below r²SCAN's, and its conduction-band bottom 0.25 eV above r²SCAN's, whose gap is 2.64 eV with the supercell's settings. Unless it is said below, a deep level stays put while those edges move, so its depth changes by that edge's shift.", "The level (+1/−1) takes more than one electron at once (negative U), and there the charge 0 lies 0.11 eV higher with its electron self-trapped (and its self-interaction taken out).", "At a charge of +1, it has 1 N at 1.03 Å. At a charge of −1, it has 1 C at 1.11 Å.", "The following capture's numbers are only for information, and aren't settled, since one of its two states is never stable. At a charge of 0 the defect can capture a hole from the valence-band top, which frees 2.54 eV. The atoms then move, by 3.0 amu^½ Å in mass-weighted distance, and give 1.50 eV to phonons, so the emission peaks at 1.03 eV. Of that relaxation, 0.32 eV is the correction for the cell's size, mostly for the ions' polarisation beyond it. The motion and its forces are only those within the cell. By the forces that set off that motion, the phonons' mean energy is 97 meV, and so the Huang–Rhys factor is 16. That makes the band 0.90 eV wide at half its height in the cold, and 0.92 eV at 300 K. The two states' parabolas cross 0.18 eV up, which is the classical barrier to capture without light. Any error in HSE06's gap passes into these energies. This capture is at the level (+1/0), 2.54 eV above the valence-band top and 0.83 eV below the conduction-band bottom. That isn't among the levels above, since the state at a charge of 0 misses being stable by 0.11 eV where it comes nearest. In that state the electron traps itself. 32% of its orbital is on one C, with 27% in all on two N and 14% in all on two In nearby. The C's 2 bonds to N, of 1.18 to 1.28 Å, lengthen by 0.06 Å. The angle between those two bonds closes from 175° to 145°.", "With the Fermi level at the valence-band top, the formation energy is 1.56 eV at a charge of 0. By these runs that charge is never stable.", "H₂ is taken as no richer than at 1000 K and 1 bar, and all else is at 0 K. With the Fermi level less than 0.97 eV above the valence-band top its energy is below zero, so it would form until it had pushed the Fermi level back."]}, "run_times": {"this_property": ["Our DFT code, r²SCAN single point (22 atoms, 32 k-points): 6 s on 4 vCPUs (Intel Xeon Platinum 8375C).", "Our DFT code, HSE06 single point with band energies (22 atoms, 32 k-points, bands at 1 k-point): 28 s on 16 vCPUs (AMD EPYC).", "Our DFT code, r²SCAN single point with band energies (22 atoms, 64 k-points, bands at 4 k-points): 2 s on one H100 GPU.", "Our DFT code, r²SCAN DFPT Γ-point phonons, permittivity and Born charges with their ground state (22 atoms, 49 k-points, further k-points of its own for the field's response): 2.1 min on 4 vCPUs (AMD EPYC).", "pydefect, finite-size charge corrections, 14 runs: 2 to 4 s each on 4 vCPUs (Intel Xeon), summing to 36 s.", "Its runs, timed or not, include those on the perfect crystal, and any on an element, but not those behind its hull of competing phases."]}}